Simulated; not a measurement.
{"formula": "Mn3Pd4Ga", "space_group": "I4/mmm", "property": "magnetic moments under pressure", "method": {"name": "r²SCAN, from cells of slightly less and more volume with the shape and atoms relaxed, at 0 K", "program": "dft", "known_error": "In our tests of r²SCAN on three strongly magnetic metals, the net moment's fall with pressure was within 12% of the measured one in two of them, but three times too small in YFe₂, and in 29 crystals whose d ln m/d ln V was 1 or more, another meta-GGA found no magnetic order in half, and typically differed by a factor of two in the rest."}, "notes": ["r²SCAN can give V, Cr or Mn moments that are too large, or that the real metal lacks, and may then make it far too soft. In one test, on ten metals in which a third or more of the atoms were of those elements and had at least 1 μB, three bulk moduli were 24 to 43% below the measured ones, and the rest within 18%.", "The remaining notes are on the crystal's structure and ground state.", "r²SCAN can give a metal moments that are too large, or that the real one lacks, and can choose the wrong order.", "r²SCAN's large moments on Mn made several metals' volumes over 5% too large in our tests."], "caution": "The crystal's structure or ground state is in some doubt; see the notes after the results.", "values": {"log_moment_slope_with_log_volume": 0.34, "hydrostatic_bulk_modulus_GPa": 145}, "structure": {"cell": {"a": 4.037, "c": 14.44}, "sites": [["Mn", "2a", 0, 0, 0], ["Mn", "4e", 0, 0, 0.2504], ["Pd", "8g", 0, 0.5, 0.1222], ["Ga", "2b", 0, 0, 0.5]], "relaxed_in": "r²SCAN", "starting_structure": "a calculated one from the Alexandria database"}, "ground_state": {"method": "r²SCAN", "program": "dft", "energy_above_hull_meV_per_atom": 17, "magnetic_order": "ferrimagnetic", "kind_of_order_is_decided_in_this_method": false}, "notes_on_the_results": {"notes": ["With 2% less and more volume (steps of 0.02 in ln V), and the shape and atoms relaxed, in the same magnetic order, the pressure changes by +3.04 and −2.76 GPa, which is a bulk modulus of 145 GPa. Each 1% of volume changes a by 0.36% and c by 0.27%.", "The integral of the spin density's size, which is 1.70 μB per atom, changes by −0.69% when squeezed and by +0.66% when stretched, so d ln m/d ln V is 0.34. The net moment changes by −0.004 and +0.004 μB per formula unit.", "The remaining notes are on the crystal's structure and ground state.", "The magnetic order is undecided, since most of the net moment is that of Mn spins, alone or in chains or layers, on which the other spins' couplings largely cancel, and no order was obtained that differs only in that these alternate.", "In its magnetic order, a distortion shifts atoms by up to 0.02 Å, which is averaged out in the structure that is given."]}, "run_times": {"this_property": ["r²SCAN relaxation in a fixed cell, 7 runs (8 atoms, 800 k-points, spin-polarised): from 25 s (1 step) to 41 s (3 steps) on 16 vCPUs (Intel Xeon), summing to 4.2 min."]}}